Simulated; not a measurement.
{"formula": "MgBeO2", "space_group": "Pna2_1", "property": "refractive index and optical absorption", "method": {"name": "r²SCAN by independent particles, moved to HSE06's gap, without excitons, local fields, phonons or spin–orbit coupling", "program": "dft", "known_error": "In our tests on 54 crystals with direct gaps over 1.2 eV, it missed the refractive index measured below the gap by 3% on average, while Abbe numbers were about a quarter too high, and absorption near the edge was often only half the measured."}, "notes": ["The onsets rest on HSE06's gap, which is too narrow in such oxides, and leave out excitons, which lower a real edge and so take back some of that error: little of it in MgO, and more than all of it in cubic Li₂O.", "The remaining notes are on the crystal's structure and ground state.", "The gap in r²SCAN is typically 20 to 30% too narrow, by our tests."], "values": {"refractive_index_at_long_wavelengths": 1.66, "electronic_permittivity": 2.75, "refractive_index_at_589_nm": 1.67, "refractive_index_at_589_nm_by_polarisation": {"along a": 1.67, "along b": 1.67, "along c": 1.68}, "birefringence_at_long_wavelengths": 0.007, "birefringence_at_589_nm": 0.007, "abbe_number": 68, "onset_of_direct_absorption_at_1_per_μm_eV": 6.6, "onset_above_band_gap_eV": 0.05, "onset_of_direct_absorption_at_10_per_μm_eV": 7.14, "direct_absorption_at_589_nm_per_μm": 0, "efficiency_of_an_ideal_solar_cell_0.5_μm_thick_by_direct_absorption_percent": 0.0}, "structure": {"cell": {"a": 5.135, "b": 6.017, "c": 4.679}, "sites": [["Mg", "4a", 0.099, 0.1213, 0], ["Be", "4a", 0.0703, 0.6247, 0.0152], ["O", "4a", 0.0468, 0.5982, 0.3634], ["O", "4a", 0.1083, 0.1504, 0.4261]], "relaxed_in": "r²SCAN", "starting_structure": "a calculated one from the Alexandria database"}, "ground_state": {"method": "r²SCAN", "program": "dft", "energy_above_hull_meV_per_atom": 103, "magnetic_order": "none"}, "notes_on_the_results": {"notes": ["Every transition is moved up by 0.98 eV, which makes the least direct gap 6.55 eV, as in HSE06. That is also its band gap.", "The transition across r²SCAN's least direct gap, at Γ, is allowed: its Kane energy 2|p|²/m is 3.17 eV, as a mean over polarisations (0.00 along a, 0.00 along b and 9.5 along c).", "Some polarisation reaches 1 per μm at 6.56 eV, and at 6.79 eV all of them do, a spread of 0.23 eV. By axis, it is first reached at 6.77 eV along a, 6.79 eV along b and 6.56 eV along c.", "Up to 14 eV, the mean ε₂, smoothed, has a peak of 3.2 at 11.7 eV."]}, "run_times": {"this_property": ["HSE06 single point with band energies (16 atoms, 36 k-points, bands at 6 k-points): 11 s on 16 vCPUs (AMD EPYC).", "r²SCAN single point with independent-particle optics, 2 runs (16 atoms, 120 k-points): 24 s (1 k-point for the optics, 28 empty bands) and 3.1 min (40 empty bands) on 4 vCPUs (Intel Xeon).", "Together these used 17 vCPU-minutes."]}}